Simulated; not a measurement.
{"formula": "TlBiTe2", "space_group": "R-3m", "property": "point defect", "of": {"defect": "Bi on Tl's site"}, "method": {"name": "HSE06 supercell at one k-point, with the atoms held where r²SCAN+rVV10 left them after a search in PBEsol, and corrected for its size", "program": "VASP 6.6.1, with our DFT code for the band gap and the permittivities, and pydefect 0.10.1 for the correction"}, "notes": ["Charges from +2 to 0 were calculated, in a supercell of 48 atoms whose images lie 12.2 Å apart. There, at one mean-value k-point, away from Γ, VASP relaxed ten defect structures with PBEsol, and then, with r²SCAN+rVV10, the best at each charge that the defect held. A relaxation stops, often at its first step in the second functional, once it is predicted to gain under 4 meV more in the first or 8 meV in the second, and that gain is counted. One that runs out of steps may have up to 50 meV left. The size correction (after Kumagai and Oba) uses a static permittivity of 65 to 114 by axis.", "Only the nearest neighbours are listed, so longer bonds may be left out.", "A shallow level's depth isn't the hybrid's own, since the model takes its mass and permittivity from the study in r²SCAN.", "The remaining notes are on the crystal's structure and ground state.", "Without spin–orbit coupling, the gap in r²SCAN+rVV10 of a compound of Pb, Bi or Po can be far wider than the real one, as it is in PbTe and Bi₂Te₃.", "With spin–orbit coupling a gap in r²SCAN+rVV10 is usually too narrow, so it needn't be nearer the real one than the gap without."], "caution": "Some of these results are doubtful; see the notes after them.", "structure": {"cell": {"a": 4.522, "c": 23.504}, "sites": [["Tl", "3a", 0, 0, 0], ["Bi", "3b", 0, 0, 0.5], ["Te", "6c", 0, 0, 0.242]], "relaxed_in": "r²SCAN+rVV10", "starting_structure": "a calculated one from the Materials Project"}, "values": {"host_band_gap_eV": 0.67, "stable_charges": [2, 1, 0], "further_charges_may_be_stable": true, "transition_levels": [{"charges": "+2/+1", "above_valence_band_eV": 0.67, "below_conduction_band_eV": 0.0, "kind": "shallow donor"}, {"charges": "+1/0", "above_valence_band_eV": 0.67, "below_conduction_band_eV": 0.0, "kind": "shallow donor"}]}, "ground_state": {"method": "r²SCAN+rVV10", "program": "our DFT code", "energy_above_hull_meV_per_atom": 0, "magnetic_order": "none"}, "notes_on_the_results": {"notes": ["VASP then ran HSE06 on two of the defect's structures and on the perfect cell, with the atoms held. Those are the states that were stable in r²SCAN or might become so, and the hybrid hasn't tested any other charge. The valence-band top is the perfect cell's highest level, moved by r²SCAN's step from its k-point to the true top, and the gap of 0.7 eV is HSE06's by our DFT code. Spin–orbit coupling is left out, and may narrow that gap by up to about 1 eV.", "As the Fermi level rises through the gap, the defect's charge goes from +2 to +1, then 0. (+2/+1) is shallow: no deeper state of its electron was found, and a hydrogen-like model with a calculated band mass of 0.16 free-electron masses binds it by under 0.01 eV. (+1/0) is shallow: no deeper state of its electron was found, and a hydrogen-like model with a calculated band mass of 0.16 free-electron masses binds it by under 0.01 eV. No negative state was found to be stable in the gap.", "Counting from the valence-band top, the study from r²SCAN+rVV10's energies, in the same gap, has (+2/+1) shallow, under 0.01 eV from the conduction-band bottom by a hydrogen-like model; (+1/0) shallow, under 0.01 eV from the conduction-band bottom by a hydrogen-like model.", "At a charge of +2, it has 6 Te at 3.17 to 3.25 Å, where Tl had 6 Te at 3.38 Å.", "No run was made at a negative charge, since the search stops where PBEsol shows no level of the defect's own for more electrons, so such a state isn't ruled out."], "on_the_method": {"known_error": "This sort of defect wasn't checked systematically, but donors' levels deeper than 0.1 eV were 0.3 eV from measured ones on average, and anion vacancies' 0.5 eV."}}, "run_times": {"this_property": ["Our DFT code, r²SCAN single point, 2 runs (4 atoms): 7 s (64 k-points) and 10 s (256 k-points) on 4 vCPUs (AMD EPYC).", "Our DFT code, r²SCAN single point with band energies, 3 runs (4 atoms, 196 k-points): from 5 s (bands at 11 k-points) to 15 s (bands at 98 k-points) on 4 vCPUs (AMD EPYC), summing to 27 s.", "Our DFT code, HSE06 single point with band energies (4 atoms, 108 k-points, bands at 2 k-points): 33 s on 16 vCPUs (AMD EPYC).", "Our DFT code, r²SCAN single point with band energies (4 atoms, 196 k-points, bands at 4 k-points): 8 s on 4 vCPUs (Intel Xeon 6975P-C).", "Our DFT code, r²SCAN DFPT Γ-point phonons, permittivity and Born charges with their ground state (4 atoms, 256 k-points, further k-points of its own for the field's response): 3.3 min on 4 vCPUs (Intel Xeon Platinum 8175M).", "pydefect, finite-size charge corrections, 8 runs: 2 to 3 s each on 4 vCPUs, summing to 20 s.", "Its runs, timed or not, include those on the perfect crystal, and the semilocal search for the defect's structures."]}}